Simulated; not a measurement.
{"formula": "LiCo(SO4)(OH)", "space_group": "P2_1/c", "property": "Bader charges", "method": {"name": "r²SCAN+U (U = 2.3 eV on Co), with Bader's analysis of the density", "program": "our DFT code", "known_error": "In our tests on over 100 crystals, our DFT code's and VASP's mean charges of an element differed by 0.01 e in the median, and by about 0.3 e at most, in perchlorates, where our DFT code's match a calculation with all the electrons."}, "notes": ["Sites are numbered by element in the order of the structure's list, and are given only where an element's atoms differ by 0.05 e or more.", "A Bader charge is not an oxidation state: in a salt it's usually smaller, and in an alloy it also counts how the atoms share the space.", "Our own script averages the atoms' charges, and gives any maximum of the density on a bond between two like atoms of a non-metal or metalloid to those atoms.", "The remaining notes are on the crystal's structure and ground state.", "In our tests on oxides, the gap in r²SCAN with a U missed measured ones by 0.5 eV on average, and was about as often too wide as too narrow.", "r²SCAN+U can choose the wrong magnetic order, or give one to a crystal that really has none."], "values": {"mean_charges_e": {"Li": 0.91, "Co": 1.46, "H": 0.6, "S": 4.09, "O": -1.41}, "charges_of_unlike_sites_e": {"O1": -1.48, "O2": -1.45, "O3": -1.45, "O4": -1.42, "O5": -1.27}, "mean_basin_volumes_Å3": {"Li": 3.1, "Co": 9.6, "H": 1.8, "S": 3.4, "O": 14.4}}, "structure": {"cell": {"a": 9.639, "b": 5.414, "c": 7.329, "beta": 110.01}, "sites": [["Li", "4e", 0.0814, 0.0649, 0.3184], ["Co", "4e", 0.4448, 0.2355, 0.377], ["H", "4e", 0.3328, 0.4984, 0.0974], ["S", "4e", 0.2102, 0.5608, 0.5128], ["O", "4e", 0.0942, 0.0815, 0.866], ["O", "4e", 0.1617, 0.6828, 0.0168], ["O", "4e", 0.2404, 0.0551, 0.206], ["O", "4e", 0.349, 0.556, 0.4639], ["O", "4e", 0.4323, 0.0681, 0.6305]], "relaxed_in": "r²SCAN+U (U = 2.3 eV on Co)", "starting_structure": "a measured one from the Crystallography Open Database"}, "ground_state": {"method": "r²SCAN+U", "program": "our DFT code", "energy_above_hull_meV_per_atom": 0, "magnetic_order": "antiferromagnetic"}, "run_times": {"this_property": ["Our DFT code, r²SCAN+U single point with Bader charges (36 atoms, 100 k-points, spin-polarised): 1.8 min on 16 vCPUs (AMD EPYC)."]}}